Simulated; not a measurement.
{"formula": "Sr3Cu8Sn4", "space_group": "P6_3mc", "property": "orbital make-up of the electronic states", "method": {"name": "r²SCAN, with Löwdin's projections of the states", "program": "our DFT code", "known_error": "In our tests on 61 crystals, our DFT code and VASP agreed within 0.05 eV on a centre and 1 point on a share nine times in ten, but another choice of orbitals often changes a share by 10 to 60% of itself, and typically moves a centre by 0.1 eV, or by 0.3 for an early metal's d and 0.7 for a metal's p."}, "notes": ["Our DFT code projects the states on free atoms' orbitals, made orthogonal by Löwdin's method, and our own script averages over energy, so counts and shares are approximate.", "A shell's centre is the mean energy of the middle 80% of its filled states, over all its element's atoms, and its marks are the means around their 10% and 90% points. Its count includes its share of the bonds, so a formally empty shell has one too.", "Energies are from the Fermi level, and states are counted down to −12 eV, or −17 for Sn 5s and Sn 5p. A shell may have gaps between its marks, so its centre is a mean and needn't be a level. Weight in a distant band can pull a mark far out, and the centre too.", "Densities of states are of both spins, and are converged to about 5%, except beside narrow peaks and in dips. Those at the Fermi level are averaged over about 0.1 eV, so beside a steep edge they take in its tail.", "The rest of the states lies in shells that aren't named, such as most elements' outer s, or in no orbital, as between the atoms. Most metals' empty p shells aren't projected on, so their neighbours' counts and shares take in part of that weight.", "The empty d shell of Sr is projected on for the shares, and not for the counts.", "The d shell of Sr is wide enough to take in part of the neighbours' states, so its weight at the Fermi level can be too high.", "These states are calculated without spin–orbit coupling, which would split Sn 5p."], "structure": {"cell": {"a": 9.299, "c": 7.86}, "sites": [["Sr", "6c", 0.4751, 0.5249, 0], ["Cu", "2a", 0, 0, 0.2273], ["Cu", "2b", "1/3", "2/3", 0.3346], ["Cu", "6c", 0.0968, 0.9032, 0.98], ["Cu", "6c", 0.1593, 0.8407, 0.6748], ["Sn", "2b", "1/3", "2/3", 0.6802], ["Sn", "6c", 0.165, 0.835, 0.2959]], "relaxed_in": "r²SCAN", "starting_structure": "a calculated one from the Materials Project"}, "values": {"filled_shells": {"Cu 3d": {"electrons_per_atom": 9.8, "centre_eV": -3.02, "lower_mark_eV": -4.1, "upper_mark_eV": -2.1}, "Sn 5s": {"electrons_per_atom": 1.6, "centre_eV": -7.56, "lower_mark_eV": -9.2, "upper_mark_eV": -2.9}, "Sn 5p": {"electrons_per_atom": 3.7, "centre_eV": -2.53, "lower_mark_eV": -5.2, "upper_mark_eV": -0.5}}, "states_at_the_fermi_level_per_eV_per_atom": 0.36, "mean_states_per_eV_per_atom_in_ranges_from_the_fermi_level": {"−1.5 to 0 eV": 0.48, "−0.3 to 0 eV": 0.39, "0 to 0.3 eV": 0.43, "0 to 1.5 eV": 0.29}, "shares_at_the_fermi_level_percent": {"Sn 5p": 41, "Sr 4d": 22, "Cu 3d": 15, "Sn 5s": 2, "the rest": 20}, "states_at_the_fermi_level_per_eV_per_atom_of_its_element": {"Sr 4d": 0.39, "Cu 3d": 0.1, "Sn 5s": 0.029, "Sn 5p": 0.56}}, "ground_state": {"method": "r²SCAN", "program": "our DFT code", "energy_above_hull_meV_per_atom": 54, "magnetic_order": "none"}, "notes_on_the_results": {"notes": ["Within 1.5 eV of the Fermi level the density of states, per eV and atom and averaged over about 0.1 eV, is highest (0.57) at −0.80 eV. Within 1.5 eV of the Fermi level it is lowest (0.081) at +1.00 eV."]}, "run_times": {"this_property": ["Our DFT code, r²SCAN single point with density of states, 2 runs (30 atoms, 5×5×5 k-mesh, 576-point k-mesh for the density of states): 3.1 to 3.5 min each on 16 vCPUs (AMD EPYC).", "Of these, the runs added for the analysis of the shells (methods run: r²SCAN) used 56 vCPU-minutes.", "Of these, the runs added for the analysis of the Fermi level (methods run: r²SCAN) used 50 vCPU-minutes.", "A calculation may also rest on runs that weren't added for it."]}}